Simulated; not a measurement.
{"formula": "KAg3ZrS4", "space_group": "P-43m", "property": "refractive index and optical absorption", "method": {"name": "r²SCAN+rVV10 by independent particles, moved to HSE06's gap, without excitons, local fields, phonons or spin–orbit coupling", "program": "dft", "known_error": "In our tests on 54 crystals with direct gaps over 1.2 eV, it missed the refractive index measured below the gap by 3% on average, while Abbe numbers were about a quarter too high, and absorption near the edge was often only half the measured."}, "notes": ["The onsets share the error of HSE06's gap. In our tests on nine compounds of Cu with an early transition metal, HSE06 was usually too wide, by 0.3 eV on average, and in two such oxides of Ag it was within 0.25.", "The remaining notes are on the crystal's structure and ground state.", "r²SCAN+rVV10 puts Cu's and Ag's filled d levels too high, so such a compound's gap is typically 0.6 to 1.1 eV too narrow, and can close."], "caution": "Some of these results are doubtful; see the notes after them.", "values": {"refractive_index_at_long_wavelengths": 2.2, "electronic_permittivity": 4.84, "refractive_index_at_589_nm": 2.32, "abbe_number": null, "onset_of_direct_absorption_at_1_per_μm_eV": 3.11, "onset_above_band_gap_eV": 0.68, "onset_of_direct_absorption_at_10_per_μm_eV": 4.0, "direct_absorption_at_589_nm_per_μm": 0, "efficiency_of_an_ideal_solar_cell_0.5_μm_thick_by_direct_absorption_percent": 2.5}, "structure": {"cell": {"a": 6.224}, "sites": [["K", "1a", 0, 0, 0], ["Ag", "3c", 0, 0.5, 0.5], ["Zr", "1b", 0.5, 0.5, 0.5], ["S", "4e", 0.2764, 0.2764, 0.2764]], "relaxed_in": "r²SCAN+rVV10", "starting_structure": "a calculated one from the Open Quantum Materials Database"}, "ground_state": {"method": "r²SCAN+rVV10", "program": "dft", "energy_above_hull_meV_per_atom": 75, "magnetic_order": "none"}, "notes_on_the_results": {"notes": ["Every transition is moved up by 0.86 eV, which makes the least direct gap 3.10 eV, as in HSE06. The band gap in HSE06 is 2.43 eV, and without phonons nothing is absorbed between the two.", "The transition across r²SCAN+rVV10's least direct gap, at Γ, is allowed: its Kane energy 2|p|²/m is 3.62 eV, as a mean over polarisations. That is summed over the 3 transitions within about 0.03 eV of the lowest.", "Up to 10 eV, the mean ε₂, smoothed by 0.1 eV, has peaks of 9.9 at 4.9 eV, 4.8 at 7.4 eV and 6.6 at 8.6 eV.", "The index rises by 0.0996 from 656 to 486 nm, for an Abbe number of 13.2, which doesn't count, since with phonons the crystal would absorb some of that light across its indirect gap.", "Sunlight (AM1.5G) offers 7.1 mA/cm² above the band gap of 2.43 eV, of which a film 500 nm thick on a mirror, with no reflection at its front, absorbs 1.3 by direct transitions. With only the radiative loss of a perfect absorber with that gap, a film's efficiency would be 2.5%. With so indirect a gap a real film also absorbs with a phonon's help, as silicon does, and could be far more efficient.", "Spin–orbit coupling, which is left out, narrows the band gap by 0.05 eV, and may move the onsets by as much."]}, "run_times": {"this_property": ["HSE06 single point with band energies (9 atoms, 54 k-points, bands at 1 k-point): 25 s on 16 vCPUs (Intel Xeon).", "r²SCAN+rVV10 single point with independent-particle optics (9 atoms, 5×5×5 k-mesh, 100 bands, k·p interpolation between the k-points): 21 s on 4 vCPUs (AMD EPYC).", "r²SCAN+rVV10 single point with independent-particle optics (9 atoms, 5×5×5 k-mesh, 1 k-point for the optics, 22 empty bands): 27 s on 4 vCPUs (Intel Xeon).", "Together these used 9.9 vCPU-minutes."]}}